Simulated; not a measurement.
{"formula": "SrAg7F12", "space_group": "Cm", "property": "altermagnetism and spin splitting", "method": {"name": "r²SCAN", "program": "dft", "known_error": "Its classing of a given order agreed with a second analysis for all 137 antiferromagnets in our tests, so it is as sure as the calculated order and structure."}, "notes": ["These values belong to the calculated collinear order, which may well not be the real one, and another order would have others.", "The remaining notes are on the crystal's structure and ground state.", "Without a U, r²SCAN can turn an insulating oxide or halide with moments into a metal.", "r²SCAN can give a metal moments that are too large, or that the real one lacks, and can choose the wrong order."], "caution": "The crystal's structure or ground state is in some doubt; see the notes after the results.", "values": {"is_altermagnet": false, "largest_spin_moment_within_a_sphere_μB": 0.48}, "structure": {"cell": {"a": 11.342, "b": 8.696, "c": 8.218, "beta": 131.95}, "sites": [["Ag", "2a", 0, 0, 0], ["Ag", "2a", 0.0107, 0, 0.4388], ["Ag", "2a", 0.4519, 0, 0.9593], ["Ag", "4b", 0.2536, 0.2503, 0.0053], ["Ag", "4b", 0.2614, 0.2579, 0.5104], ["Sr", "2a", 0.4834, 0, 0.4771], ["F", "2a", 0.206, 0, 0.3538], ["F", "2a", 0.244, 0, 0.0458], ["F", "2a", 0.7707, 0, 0.6652], ["F", "2a", 0.7948, 0, 0.0317], ["F", "4b", 0.0308, 0.3388, 0.2504], ["F", "4b", 0.1899, 0.1941, 0.6904], ["F", "4b", 0.3473, 0.2757, 0.3433], ["F", "4b", 0.4866, 0.1606, 0.7579]], "relaxed_in": "r²SCAN", "starting_structure": "a calculated one from the Alexandria database"}, "ground_state": {"method": "r²SCAN", "program": "dft", "energy_above_hull_meV_per_atom": 45, "magnetic_order": "antiferromagnetic", "kind_of_order_is_decided_in_this_method": false}, "notes_on_the_results": {"notes": ["In the calculated order, spins are parallel out to 4.09 Å, and opposed in all of the Ag4–Ag5 pairs at 4.13 Å and in none at 4.17 Å. An element's sites are numbered as they come in the structure. The real crystal's pattern can be another.", "It isn't an altermagnet, since a translation takes one spin's atoms to the other's, which makes the two spins' bands the same at every k-point. None of the orders that were searched is one.", "The remaining notes are on the crystal's structure and ground state.", "The crystal's relaxation began in space group Im-3 with 20 atoms in the primitive cell, and didn't keep that symmetry.", "The magnetic order is undecided, since the lowest states are too close to rank with confidence.", "Against the structure on which the magnetic orders were first compared, the lowest one's relaxation strains the crystal by up to 5.4% and shifts atoms by up to 0.60 Å."]}}